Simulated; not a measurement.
{"material": "amorphous SiO₂/largely crystalline HfO₂ with an oxide layer of 75% Ba and 25% V", "family": "dipole layers between amorphous silica and largely crystalline hafnia", "design": {"dopant": "V", "codopant": "Ba", "share": 75}, "added_cations_1e14_per_cm2": {"Ba": 5.44, "V": 1.81}, "method": "Learned potentials made this structure. NEP89 quenched the two films, and PET-MAD relaxed them, and then, with every mass set to 25 u, melted the middle of the stack at 5000 K, held it at 3200 K for 4.5 ps, cooled it to 1400 K in 9 ps and then to 100 K, and relaxed it. r²SCAN at 500 eV (PAW, Γ point, dipole correction) then relaxed it for up to 12 steps, towards 0.12 eV/Å. Atoms tagged 0 stayed where the potentials put them, and those tagged 2 moved as one body. The undoped stacks' and crystalline oxides' values were calculated beforehand in the DFT code, with the same PAW files. A threshold shift is the vacuum step of a blank, which is the same stack with a layer of HfO₂, less this stack's.", "check_against_measurements": "This method missed its check: for six elements, differences between mean shifts were 0.32 V off, where 0.25 was allowed and predicting no change gives 0.44. That supports a large change's direction, and not its size. The other quantities are unchecked. No measured shift was compared for Ba. No measured shift was compared for V.", "limits": "There is no silicon channel, gate metal or fixed charge, and the layer was put at the interface by hand. The potentials have no explicit long-range electrostatics. PET-MAD's energies favour large dipoles more than r²SCAN's do, so it probably exaggerates differences between layers. The slab's free faces can set its gap. The melt's height is fixed by an assumed volume for each oxide, which the added thickness mostly repeats.", "note": "This is one small glass. Its step scatters from glass to glass by 0.6 to 1.2 V, depending on the layer, so only the mean of many is a prediction. A state's shares are as the DFT code divides it among the atoms, and another division would give other shares.", "zero_of_the_shifts": "The blank only adds HfO₂ to HfO₂, which should shift nothing, yet its vacuum step lies 0.26 ± 0.05 V from that of the stack with no layer, for an unknown cause. So the zero of these shifts is unsure by about that much, and those from the blank were mostly more negative than the measured ones.", "threshold_shift_of_all_cells_V": {"mean": -1.229, "standard_error": 0.091, "cells": 128, "mean_from_the_stack_with_no_layer": -0.965}, "r2SCAN": {"vacuum_step_hafnia_less_silica_eV": 1.439, "slab_gap_eV": 2.471, "highest_filled_state_shares": {"O": 0.94, "Si": 0.0, "Hf": 0.05, "Ba": 0.01, "V": 0.0}, "lowest_empty_state_shares": {"O": 0.27, "Si": 0.0, "Hf": 0.01, "Ba": 0.03, "V": 0.69}, "threshold_shift_V": -2.901, "largest_force_left_eV_per_angstrom": 0.072, "dopants": {"Ba": {"effective_coordination_number": 5.45, "oxygen_bond_angstrom": 2.65, "share_of_its_oxygens_on_Si": 0.36, "share_of_its_oxygens_on_Hf": 0.48}, "V": {"effective_coordination_number": 4.1, "oxygen_bond_angstrom": 1.744, "share_of_its_oxygens_on_Si": 0.0, "share_of_its_oxygens_on_Hf": 0.56}}, "Si_O_Si_bridges": 45, "oxygens_on_one_Si": 6, "O_O_bonds": 0}, "structure_from_the_learned_potentials": {"cell_angstrom": [10.5, 10.5, 30.0], "elements": "O Si O O O O O O O O O O O Si Si Si O O Si Si O O O O Si Si O Si Si O Si O Si O O O O Si O Si Si O O O Si O O O O O Si O O O O O O O Si O Si O Si O O Si Si Si Si O O O Hf O O Hf Hf O O O O O O O O O O O O Hf O O O Hf O Hf O O O O O O Hf O Hf O O Hf Hf Hf O O Hf O O O Hf Hf O O O O Hf O Hf Hf O Hf O Hf O Hf O O Hf Hf O O O Hf O O O Hf O O O O Ba O Ba O O Ba Ba Ba O V V O O O Ba", "tags": "0110011100010000110011011111000110010011100000101001011000011110001100111112112222211121222111121121222111221121222211221121212211222112221112121111111111111111111", "positions_angstrom": [[9.02, 7.674, 6.216], [7.401, 7.7, 12.227], [2.741, 4.615, 9.47], [6.569, 7.898, 8.826], [5.704, 0.952, 7.868], [3.947, 9.169, 12.179], [8.486, 3.629, 13.515], [2.603, 1.9, 9.639], [7.184, 9.766, 6.279], [5.627, 4.313, 5.65], [6.888, 3.154, 7.535], [1.377, 3.517, 11.425], [9.786, 10.264, 6.176], [10.114, 6.482, 6.554], [3.222, 9.884, 6.497], [6.782, 3.162, 5.907], [7.633, 9.174, 12.886], [9.126, 5.528, 15.184], [4.653, 4.762, 6.916], [9.652, 3.538, 6.191], [5.595, 5.485, 10.317], [3.567, 7.065, 10.692], [3.261, 10.345, 8.049], [5.853, 2.768, 9.888], [7.046, 2.861, 13.286], [2.54, 6.175, 9.862], [2.12, 10.015, 10.448], [8.918, 5.193, 13.65], [9.175, 4.836, 8.813], [6.327, 1.685, 5.416], [5.993, 0.391, 6.344], [7.315, 1.348, 12.655], [2.488, 9.873, 12.145], [0.166, 2.249, 6.049], [3.303, 5.57, 6.492], [10.346, 5.257, 12.798], [5.41, 5.811, 7.882], [2.508, 6.942, 6.909], [6.097, 2.865, 14.538], [5.473, 3.978, 10.915], [7.634, 8.898, 9.539], [2.224, 7.022, 8.501], [3.272, 8.268, 6.416], [9.987, 6.098, 8.146], [8.67, 9.215, 6.707], [1.891, 0.118, 5.875], [8.176, 7.832, 10.724], [4.352, 3.371, 7.753], [9.548, 0.084, 11.848], [10.084, 5.055, 5.744], [0.534, 0.724, 6.579], [9.727, 4.446, 10.275], [1.067, 7.062, 6.197], [2.385, 0.773, 12.888], [6.457, 3.847, 12.135], [8.748, 9.251, 8.328], [8.274, 3.358, 5.335], [9.363, 3.619, 7.774], [5.638, 2.512, 8.341], [3.973, 3.528, 11.405], [7.969, 0.038, 11.95], [5.861, 7.505, 11.923], [0.378, 4.779, 11.353], [4.597, 10.316, 5.776], [0.81, 0.624, 8.208], [6.348, 6.304, 9.082], [2.674, 3.287, 10.459], [4.245, 7.55, 12.142], [2.168, 0.381, 9.098], [7.698, 5.417, 9.077], [7.29, 10.207, 10.425], [1.173, 6.105, 10.79], [9.008, 4.822, 17.154], [5.538, 9.009, 19.03], [7.221, 8.894, 21.04], [2.003, 0.81, 24.232], [1.964, 10.328, 20.535], [2.332, 6.472, 18.943], [3.752, 7.209, 24.664], [3.752, 10.016, 24.605], [7.25, 10.018, 24.612], [7.254, 1.96, 24.663], [3.752, 4.767, 24.61], [7.232, 0.944, 20.714], [5.43, 3.826, 19.034], [3.862, 6.244, 20.88], [8.992, 4.813, 22.656], [3.758, 0.948, 20.755], [9.001, 7.535, 22.849], [9.001, 0.813, 24.235], [5.501, 10.061, 22.651], [7.371, 6.231, 20.631], [0.504, 2.63, 17.003], [5.5, 10.4, 20.511], [0.305, 9.022, 20.897], [2.002, 6.061, 24.237], [8.045, 6.418, 12.962], [9.362, 4.009, 18.998], [8.991, 10.062, 22.651], [8.649, 9.104, 18.926], [7.25, 4.769, 24.618], [5.501, 4.813, 22.656], [5.503, 0.812, 24.236], [3.745, 6.702, 13.357], [5.536, 5.121, 20.539], [3.691, 8.908, 20.98], [3.752, 1.957, 24.662], [0.253, 3.398, 23.137], [0.26, 2.408, 19.388], [2.014, 5.226, 20.507], [2.0, 4.809, 22.654], [7.505, 3.524, 17.3], [3.754, 8.647, 23.134], [2.003, 2.282, 22.845], [5.502, 7.534, 22.851], [2.0, 10.058, 22.649], [3.854, 7.659, 19.334], [9.092, 5.097, 20.65], [0.25, 10.017, 24.602], [0.253, 7.209, 24.662], [2.455, 9.265, 18.716], [0.221, 0.98, 20.821], [0.253, 8.646, 23.133], [3.405, 3.122, 17.254], [7.252, 3.403, 23.14], [8.984, 10.332, 20.496], [7.254, 7.211, 24.665], [3.753, 3.398, 23.136], [0.243, 3.649, 21.064], [7.19, 2.474, 19.175], [0.254, 1.958, 24.662], [9.001, 6.063, 24.24], [5.504, 2.285, 22.85], [7.286, 3.659, 20.895], [7.172, 7.785, 19.29], [5.503, 6.062, 24.24], [9.002, 2.286, 22.848], [0.251, 4.767, 24.608], [0.193, 6.194, 20.541], [3.721, 2.462, 19.273], [3.71, 3.692, 20.946], [2.002, 7.532, 22.847], [1.858, 3.851, 19.016], [7.252, 8.652, 23.137], [1.348, 8.861, 12.69], [8.987, 1.417, 18.999], [1.28, 9.042, 16.068], [8.299, 6.431, 17.999], [0.136, 8.485, 10.49], [0.597, 5.284, 17.097], [5.349, 4.861, 16.704], [3.648, 7.834, 16.849], [5.49, 1.348, 18.928], [1.709, 6.685, 14.727], [0.223, 0.273, 14.187], [3.761, 2.059, 14.687], [3.564, 0.075, 16.28], [2.774, 9.282, 16.922], [1.675, 3.844, 16.955], [2.164, 4.142, 15.337], [1.964, 1.314, 19.054], [5.492, 6.476, 18.876], [0.21, 7.73, 18.389]]}, "structure_after_r2SCAN": {"cell_angstrom": [10.5, 10.5, 30.0], "elements": "O Si O O O O O O O O O O O Si Si Si O O Si Si O O O O Si Si O Si Si O Si O Si O O O O Si O Si Si O O O Si O O O O O Si O O O O O O O Si O Si O Si O O Si Si Si Si O O O Hf O O Hf Hf O O O O O O O O O O O O Hf O O O Hf O Hf O O O O O O Hf O Hf O O Hf Hf Hf O O Hf O O O Hf Hf O O O O Hf O Hf Hf O Hf O Hf O Hf O O Hf Hf O O O Hf O O O Hf O O O O Ba O Ba O O Ba Ba Ba O V V O O O Ba", "tags": "0110011100010000110011011111000110010011100000101001011000011110001100111112112222211121222111121121222111221121222211221121212211222112221112121111111111111111111", "positions_angstrom": [[9.02, 7.674, 6.216], [7.431, 7.694, 12.178], [2.811, 4.619, 9.472], [6.569, 7.898, 8.826], [5.704, 0.952, 7.868], [4.009, 9.197, 12.128], [8.641, 3.644, 13.336], [2.63, 1.908, 9.601], [7.184, 9.766, 6.279], [5.627, 4.313, 5.65], [6.888, 3.154, 7.535], [1.395, 3.513, 11.38], [9.786, 10.264, 6.176], [10.114, 6.482, 6.554], [3.222, 9.884, 6.497], [6.782, 3.162, 5.907], [7.688, 9.144, 12.859], [9.201, 5.587, 15.063], [4.653, 4.762, 6.916], [9.652, 3.538, 6.191], [5.594, 5.46, 10.302], [3.619, 7.119, 10.609], [3.261, 10.345, 8.049], [5.866, 2.754, 9.881], [7.188, 2.878, 13.243], [2.59, 6.183, 9.847], [2.136, 10.022, 10.442], [8.991, 5.219, 13.554], [9.175, 4.836, 8.813], [6.327, 1.685, 5.416], [5.993, 0.391, 6.344], [7.353, 1.35, 12.626], [2.558, 9.919, 12.145], [0.166, 2.249, 6.049], [3.303, 5.57, 6.492], [10.414, 5.35, 12.723], [5.41, 5.811, 7.882], [2.508, 6.942, 6.909], [6.335, 2.954, 14.551], [5.497, 3.964, 10.92], [7.659, 8.881, 9.545], [2.224, 7.022, 8.501], [3.272, 8.268, 6.416], [9.987, 6.098, 8.146], [8.67, 9.215, 6.707], [1.891, 0.118, 5.875], [8.218, 7.799, 10.682], [4.352, 3.371, 7.753], [9.624, 0.102, 11.935], [10.084, 5.055, 5.744], [0.534, 0.724, 6.579], [9.747, 4.452, 10.26], [1.067, 7.062, 6.197], [2.472, 0.848, 12.81], [6.506, 3.836, 12.112], [8.748, 9.251, 8.328], [8.274, 3.358, 5.335], [9.363, 3.619, 7.774], [5.638, 2.512, 8.341], [4.004, 3.496, 11.405], [8.048, 0.033, 11.98], [5.909, 7.556, 11.786], [0.424, 4.792, 11.308], [4.597, 10.316, 5.776], [0.81, 0.624, 8.208], [6.348, 6.304, 9.082], [2.709, 3.278, 10.449], [4.3, 7.58, 12.063], [2.168, 0.381, 9.098], [7.698, 5.417, 9.077], [7.379, 10.195, 10.438], [1.225, 6.105, 10.748], [9.276, 4.837, 17.01], [5.835, 9.034, 18.799], [7.535, 8.958, 20.801], [2.32, 0.863, 24.0], [2.276, 10.366, 20.319], [2.664, 6.47, 18.695], [4.069, 7.262, 24.432], [4.068, 10.069, 24.373], [7.567, 10.071, 24.38], [7.57, 2.012, 24.431], [4.069, 4.82, 24.378], [7.538, 0.998, 20.47], [5.724, 3.845, 18.811], [4.17, 6.287, 20.67], [9.309, 4.866, 22.424], [4.072, 1.003, 20.524], [9.318, 7.587, 22.617], [9.318, 0.865, 24.003], [5.818, 10.114, 22.419], [7.67, 6.284, 20.439], [0.816, 2.548, 16.715], [5.804, 10.436, 20.281], [0.627, 9.065, 20.626], [2.319, 6.114, 24.005], [8.035, 6.384, 12.881], [9.646, 3.997, 18.804], [9.308, 10.115, 22.419], [8.942, 9.143, 18.682], [7.567, 4.822, 24.386], [5.818, 4.866, 22.424], [5.82, 0.864, 24.004], [3.851, 6.653, 13.231], [5.846, 5.152, 20.322], [3.998, 8.964, 20.746], [4.069, 2.01, 24.43], [0.57, 3.45, 22.905], [0.562, 2.421, 19.19], [2.316, 5.234, 20.278], [2.317, 4.862, 22.422], [7.791, 3.543, 17.083], [4.071, 8.7, 22.902], [2.32, 2.335, 22.613], [5.819, 7.587, 22.619], [2.316, 10.11, 22.418], [4.165, 7.672, 19.145], [9.387, 5.144, 20.436], [0.567, 10.069, 24.37], [0.57, 7.262, 24.43], [2.794, 9.275, 18.466], [0.524, 1.026, 20.621], [0.57, 8.699, 22.901], [3.684, 3.127, 17.002], [7.569, 3.455, 22.908], [9.288, 10.372, 20.262], [7.57, 7.263, 24.433], [4.07, 3.451, 22.904], [0.584, 3.702, 20.825], [7.489, 2.499, 18.959], [0.571, 2.01, 24.43], [9.318, 6.116, 24.008], [5.821, 2.337, 22.619], [7.589, 3.71, 20.657], [7.473, 7.828, 19.09], [5.82, 6.115, 24.009], [9.319, 2.339, 22.617], [0.568, 4.82, 24.376], [0.498, 6.221, 20.304], [4.03, 2.478, 19.049], [3.991, 3.738, 20.692], [2.319, 7.584, 22.615], [2.132, 3.87, 18.737], [7.569, 8.704, 22.905], [1.457, 8.902, 12.742], [9.305, 1.427, 18.748], [1.478, 9.015, 15.938], [8.619, 6.445, 17.864], [0.157, 8.508, 10.697], [0.846, 5.243, 16.854], [5.622, 4.928, 16.522], [3.916, 7.829, 16.507], [5.792, 1.368, 18.678], [1.829, 6.654, 14.666], [0.446, 0.402, 14.424], [4.002, 2.106, 14.528], [3.73, 0.071, 15.963], [3.039, 9.254, 16.682], [1.948, 3.804, 16.726], [2.405, 4.134, 15.096], [2.264, 1.326, 18.825], [5.803, 6.503, 18.658], [0.51, 7.758, 18.243]]}, "run_times": ["melt and quench of 2 cells with the learned potential PET-MAD, 64 runs (163 atoms): 2,195 to 5,053 s each on 4 vCPUs (AMD EPYC, Intel Xeon).", "r²SCAN relaxation, 128 runs (163 atoms): 127 to 901 s each on 16 vCPUs (AMD EPYC, Intel Xeon).", "HSE06 single point, 4 runs (163 atoms): 440 to 866 s each on 16 vCPUs (AMD EPYC, Intel Xeon)."]}